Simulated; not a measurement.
{"formula": "Pb2CoPuO6", "space_group": "C2/m", "property": "magnetic ground state among collinear orders", "method": {"name": "r²SCAN+U (U = 2.3 eV on Co)", "program": "dft", "known_error": "On oxides and halides with a U in our tests, it told rightly whether a magnet has a net moment or is an antiferromagnet in 158 of 184, missed measured ordered moments by 0.3 μB on average, and gave an order to 10 of 11 that really have none."}, "notes": ["The moments are spins alone, and a site's is that within a sphere whose radius is about 0.4 of its atom's shortest bond.", "A label such as O1 counts that element's sites, in the structure's order.", "The values with spin–orbit coupling rest on a further run, with no atom moved and the spins started along c. All the others leave it out. A small change in an actinide's spin doesn't show that the coupling matters little.", "A partly filled 5f shell has several states in r²SCAN, and a calculation can end in one that is up to 0.1 eV per atom above the lowest, with another gap and another ranking of the magnetic orders.", "The moments on plutonium are the spins alone, without the orbital moment, which opposes the spin and is usually as large or larger. The real moments on plutonium, and their order, may be quite different, or they may vanish.", "r²SCAN puts the filled 5f levels of plutonium too high and the empty ones too low, so the real gap may be much wider than r²SCAN's, as it was by 1.5 to 2 eV in our tests of three dioxides."], "caution": "Some of these results are doubtful; see the notes after them.", "values": {"magnetic_order": "ferromagnetic", "kind_of_order_is_decided_in_this_method": true, "net_moment_μB_per_formula_unit": 5.0, "magnetisation_T": 0.42, "site_moments_μB": {"Co": 2.55, "Pu": 2.09, "O1": -0.11}, "with_spin_orbit": {"sizes_of_spin_moments_μB": {"Co": 2.56, "Pu": 1.91}, "net_spin_moment_μB_per_formula_unit": 4.87}, "without_it_on_the_same_k_points": {"sizes_of_spin_moments_μB": {"Co": 2.55, "Pu": 2.09}, "net_spin_moment_μB_per_formula_unit": 5.0}, "list_of_orders": [{"order": "parallel spins", "energy_meV_per_magnetic_atom": 0}, {"order": "spins opposed in none of the Co–Pu pairs at 4.03 Å, 1/4 at 4.17 Å and 1/4 of the Co–Co pairs at 5.73 Å", "energy_meV_per_magnetic_atom": 12.3}, {"order": "spins opposed in none of the Co–Pu pairs at 4.03 Å, half at 4.17 Å and half of the Co–Co pairs at 5.73 Å", "energy_meV_per_magnetic_atom": 21}, {"order": "Co opposed to Pu (spins opposed in all of the Co–Pu pairs at 4.03 Å, all at 4.17 Å and none of the Co–Co pairs at 5.73 Å)", "energy_meV_per_magnetic_atom": 82}]}, "structure": {"cell": {"a": 9.872, "b": 5.806, "c": 5.988, "beta": 125.38}, "sites": [["Pb", "4i", 0.2554, 0, 0.7971], ["Co", "2a", 0, 0, 0], ["Pu", "2d", 0, 0.5, 0.5], ["O", "4i", 0.2653, 0, 0.331], ["O", "8j", 0.0527, 0.2462, 0.8077]], "relaxed_in": "r²SCAN+U (U = 2.3 eV on Co)", "starting_structure": "a calculated one from the Alexandria database"}, "ground_state": {"method": "r²SCAN+U", "program": "dft", "energy_above_hull_meV_per_atom": 99}, "notes_on_the_results": {"notes": ["By their coarse meshes of k-points, the list's energies can be several meV off.", "The pairs that O bridges at over 140° are Co–O–Pu at 4.03 Å (158°) and 4.17 Å (157°).", "This is the lowest state found from 11 collinear starts. The list's distances and energies, per Co or Pu atom, are from rougher runs with fewer k-points, on the structure relaxed from parallel spins. With the two compared states relaxed and with the full k-points, the best other state of short period (spins opposed in none of the Co–Pu pairs at 4.03 Å, half at 4.17 Å and half of Co–Co at 5.73 Å) lies 19.0 meV per Co or Pu atom higher. An order that turns over less often, as with two layers up and two down, or unevenly, as with one spin in four, lies closer to parallel spins, at +11.1 meV per Co or Pu atom with the full k-points, but isn't counted as the best other state. The list leaves out further states, from +34 up.", "The electrons with a U may settle in several states, and this is the lowest that a search found in this cell."]}}